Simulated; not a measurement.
{"formula": "Mg2HfSnO6", "space_group": "R3", "property": "second-order optical susceptibility", "method": {"name": "r²SCAN perturbation theory to third order, for the electrons at low frequency with the ions held", "program": "The DFT code, with our own scripts for the figures over directions", "known_error": "In our tests on 17 crystals with gaps over 1.5 eV in r²SCAN, a main entry was typically 15% from the one measured with infrared light and at worst 3 times it, in NaNO₂, and small entries were far rougher."}, "notes": ["The response has local fields but no excitons, and keeps r²SCAN's own gap, which is about 4.7 eV on its k-mesh, though a mesh can miss the band edges.", "d is half of χ⁽²⁾, in Voigt's notation with x along a and z along c. Symmetry, and Kleinman's at low frequency, gives the entries that aren't listed, and all change sign in the inverted crystal.", "A powder's d is Kurtz and Perry's root mean square over orientations, which ignores phase matching. The largest d is a size, without its sign.", "Miller's ratio is the powder's d over the cube of the mean linear susceptibility.", "Where a cation has a lone pair, as Pb, Bi and Sn can, r²SCAN can greatly overstate the polar distortion, as it did in PbTiO₃ and Sn₂P₂S₆.", "The values leave out spin–orbit coupling.", "The remaining notes are on the crystal's structure and ground state.", "The gap in r²SCAN is typically 20 to 30% too narrow, by our tests."], "structure": {"cell": {"a": 5.249, "c": 14.147}, "sites": [["Mg", "3a", 0, 0, 0], ["Mg", "3a", 0, 0, 0.4973], ["Hf", "3a", 0, 0, 0.2094], ["Sn", "3a", 0, 0, 0.707], ["O", "9b", 0.0354, 0.6727, 0.2735], ["O", "9b", 0.0352, 0.3607, 0.7728]], "relaxed_in": "r²SCAN", "starting_structure": "a calculated one from the Alexandria database"}, "values": {"powder_d_pm_per_V": 1.89, "largest_d_with_pump_and_harmonic_polarised_alike_pm_per_V": 3.67, "light_polarised_for_that_d": "along c", "d_pm_per_V": {"d33": -3.67, "d22": 1.6, "d31": 0.73, "d11": -0.42}, "refractive_indices_for_light_polarised": {"across c": 1.942, "along c": 1.924}, "miller_ratio_pm_per_V": 0.091}, "ground_state": {"method": "r²SCAN", "program": "dft", "energy_above_hull_meV_per_atom": 26, "magnetic_order": "none"}, "run_times": {"this_property": ["r²SCAN DFPT Raman tensors and χ⁽²⁾ with their ground state (10 atoms, 3×3×3 k-mesh, 4×4×4 k-mesh for the density and further k-points of its own for the field's response): 34 s on 16 vCPUs (AMD EPYC)."]}}